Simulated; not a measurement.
{"formula": "V3Au", "space_group": "Cmmm", "property": "Mössbauer parameters", "of": {"nucleus": "197Au"}, "method": {"name": "r²SCAN", "program": "dft", "known_error": "Those of linear gold(I) were 11 to 38% too small, and those of square-planar gold(III) up to 1.9 mm/s off, most of all where the measured one is near zero. These runs use the DFT code's usual PAW data, as the ground state did."}, "notes": ["The hyperfine field rests on the calculated magnetic order, leaves out its orbital and dipolar parts, which can be as large, and isn't given as a value. It has hardly been tested at this nucleus, and may be several times off.", "Spin–orbit coupling is left out, which can move the gradients at and beside Au. In our tests it moved some heavy elements' by next to nothing, and Bi's in Bi₂Se₃ by over half.", "The gradients are those of the magnetic state, whose order, uneven filling of the orbitals or slight distortion can give a site a gradient or an asymmetry that the structure's symmetry forbids.", "The line was fitted to shifts from −1.47 to +2.45 mm/s, so one outside that range may be further off.", "The remaining notes are on the crystal's structure and ground state.", "r²SCAN can give a metal moments that are too large, or that the real one lacks, and can choose the wrong order."], "caution": "The crystal's structure or ground state is in some doubt; see the notes after the results.", "structure": {"cell": {"a": 3.197, "b": 4.293, "c": 8.499}, "sites": [["V", "2a", 0, 0, 0], ["V", "4l", 0, 0.5, 0.234], ["Au", "2d", 0, 0, 0.5]], "relaxed_in": "r²SCAN", "starting_structure": "a guess, made by putting other elements into another crystal's structure, and relaxing or resizing it with learned potentials"}, "values": {"sites": {"Au": {"isomer_shift_mm_per_s": null, "quadrupole_splitting_mm_per_s": 1.24, "Vzz_1e21_V_per_m2": 11.6, "asymmetry": 0.05, "Vzz_axis": "at 60° to its shortest bond (to Au)", "contact_hyperfine_field_T": null}}}, "ground_state": {"method": "r²SCAN", "program": "dft", "energy_above_hull_meV_per_atom": 108, "magnetic_order": "antiferromagnetic"}, "notes_on_the_results": {"notes": ["The parameters are for atoms at rest. Velocities are for the γ ray of 77.3 keV. The splitting has the sign of eQVzz, for the ground level's tabulated quadrupole moment Q of +547 mb (Stone, IAEA, INDC(NDS)-0833, 2021).", "At Au the isomer shift comes out as +2.92 mm/s.", "At Au the calculation gives a contact hyperfine field of zero.", "By Löwdin's projections in the DFT code, Au's d orbitals hold 9.61 electrons, and dxy + dx²−y² − (dxz + dyz)/2 − dz² is −0.03, with z along the axis of Vzz. These counts move charge from anions to cations, so they compare only between sites with like neighbours, and to about 0.03 electron. A positive imbalance makes Vzz more positive, but uneven p orbitals, which aren't counted, often outweigh it.", "The isomer shift is against a source in Pt, from the density at the nucleus by a straight line that is fitted to the measured shifts of 12 sites. It misses those by nearly a fifth of their range, so the shift isn't given as a value.", "The remaining notes are on the crystal's structure and ground state.", "The crystal lies 108 meV per atom above another structure of this formula, one from the Materials Project in space group Pm-3n.", "In its magnetic order, a distortion strains the crystal by up to 0.5%, which is averaged out in the structure that is given."]}, "run_times": {"this_property": ["r²SCAN single point with electric field gradients (8 atoms, 3,300 k-points, spin-polarised): 2.1 min on 16 vCPUs (Intel Xeon).", "r²SCAN single point with electric field gradients on a coarser k-mesh as a check (8 atoms, 1,680 k-points, spin-polarised): 84 s on 16 vCPUs (Intel Xeon).", "r²SCAN single point (8 atoms, 1,936 k-points, spin-polarised): 2.2 min on 16 vCPUs (Intel Xeon).", "Together these used 91 vCPU-minutes."]}}